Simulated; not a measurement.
{"formula": "BeNiGe2O6", "space_group": "C2/c", "property": "relaxed structure and formation energy", "method": {"name": "r²SCAN+U (U = 2.4 eV on Ni)", "program": "dft", "known_error": "On oxides and halides with a U in our tests, it missed measured formation enthalpies by 0.03 eV per atom and volumes by 1% on average. Its competing phases and elements may have used any of our builds. Put on one zero, their energies agreed within 0.13 meV per atom in nine of ten, but about one magnetic run in fifty ended in another state."}, "notes": ["A learned potential took the relaxation's first steps, and DFT finished it. No distortion of lower symmetry was looked for, except any that an order of spins or orbitals brings, so the crystal may be unstable against one.", "The hull is built from a list of measured and predicted phases of these elements, in the same method. Most of those were relaxed by a learned potential and then loosely by DFT, which in a few left the potential's cell as it was.", "The energies of the metals with a U, and of O₂, F₂ and Cl₂, each have a shift that is fitted to measured formation enthalpies.", "A label such as O1 counts that element's sites, in the structure's order.", "The formation energy is relative to hcp Be, Ni's fitted energy, diamond Ge and O₂'s fitted energy.", "Our list of phases has no other structure of this formula, so none was compared.", "Its gap is called direct or indirect in the zone of the magnetic cell, which is twice as large as the crystal's primitive cell and folds its bands.", "In our tests on oxides of divalent Mn or Ni, the gap in r²SCAN with a U was mostly too narrow, by up to 1.8 eV.", "r²SCAN+U can choose the wrong magnetic order, or give one to a crystal that really has none."], "caution": "Some of these results are doubtful; see the notes after them.", "values": {"formation_energy_eV_per_atom": -1.967, "energy_above_hull_meV_per_atom": 66, "band_gap_eV": 3.69, "gap_is_direct": true, "least_direct_gap_eV": 3.69, "density_g_per_cm3": 4.74, "volume_Å3_per_atom": 10.82, "magnetic_order": "antiferromagnetic", "kind_of_order_is_decided_in_this_method": false, "net_moment_μB_per_formula_unit": 0.0, "dimensions_of_bonding": 3, "is_polar": false, "nearest_neighbours_Å": {"Be–O": 1.64, "Ge–O": 1.73, "Ni–O": 2.03}, "neighbours": {"Be": "4 O (2 at 1.64 and 2 at 1.65 Å) [BeO₄, with angles of 98, 104, 107 and 142°]", "Ni": "6 O (2 at 2.03, 2 at 2.13 and 2 at 2.18 Å) [NiO₆ octahedron, angles 74 to 112°]", "Ge": "4 O (1 at 1.73, 2 at 1.75 and 1 at 1.78 Å) [GeO₄ tetrahedron, angles 104 to 119°]", "O1": "1 Be at 1.64 Å, 1 Ge at 1.73 Å and 1 Ni at 2.13 Å", "O2": "1 Be at 1.65 Å, 1 Ge at 1.78 Å and 2 Ni at 2.03 and 2.18 Å", "O3": "2 Ge at 1.75 Å (126° apart)"}, "shortest_distances_of_other_pairs_Å": {"Be–Ni": 2.72, "Be–Ge": 3.05, "Ge–Ge": 3.12, "Ni–Ni": 3.22, "Ni–Ge": 3.32}, "lowest_mixture_of_other_formulas": [{"formula": "Be2GeO4", "space_group": "R-3", "share_of_atoms": 0.35, "formation_energy_eV_per_atom": -2.579, "structure_is_from": "the Materials Project"}, {"formula": "Ni2GeO4", "space_group": "Fd-3m", "share_of_atoms": 0.35, "formation_energy_eV_per_atom": -1.587, "structure_is_from": "the Materials Project"}, {"formula": "GeO2", "space_group": "P4_2/mnm", "share_of_atoms": 0.3, "formation_energy_eV_per_atom": -1.917, "structure_is_from": "the Materials Project"}], "energy_above_that_mixture_meV_per_atom": 66}, "structure": {"cell": {"a": 9.569, "b": 9.308, "c": 5.211, "beta": 111.2}, "sites": [["Be", "4e", 0, 0.1906, 0.25], ["Ni", "4e", 0, 0.8988, 0.25], ["Ge", "8f", 0.1873, 0.4075, 0.699], ["O", "8f", 0.1025, 0.2477, 0.5587], ["O", "8f", 0.1138, 0.0845, 0.1616], ["O", "8f", 0.1357, 0.4423, 0.9831]], "relaxed_in": "r²SCAN+U (U = 2.4 eV on Ni)", "before_relaxation": {"source": "a calculated one from the Alexandria database", "space_group": "C2/c", "cell": {"a": 9.698, "b": 9.43, "c": 5.265, "beta": 111.51}, "sites": [["Be", "4e", 0, 0.1908, 0.25], ["Ni", "4e", 0, 0.8976, 0.25], ["Ge", "8f", 0.188, 0.4074, 0.6969], ["O", "8f", 0.1015, 0.2484, 0.5578], ["O", "8f", 0.1127, 0.0853, 0.1616], ["O", "8f", 0.137, 0.4425, 0.9812]]}}, "notes_on_the_results": {"notes": ["The lowest orders that were compared lie within 1 meV per magnetic atom of each other, so in this method the crystal would order only below about 10 K, if at all, unless other pairs of spins couple more strongly.", "Through its 4 O, Be shares edges with 3 Ni, and corners with 4 Ge. Through its 6 O, Ni shares edges with 3 Be and 2 Ni, and corners with 6 Ge. Through its 4 O, Ge shares corners with 2 Be, 3 Ni and 2 Ge (Ge–O–Ge 126°).", "The magnetic order is undecided, since the lowest states are too close to rank with confidence.", "The gap depends on the order: in r²SCAN+U and on the same k-points, another state, with a net moment of 2.0 μB per formula unit, has a gap that is 0.08 eV narrower.", "Occupations of the d shells' natural orbitals, out of 1 for each spin, with U = 2.4 eV on Ni: Ni, majority 1.00 × 4, 0.99 and minority 1.00 × 2, 0.99, 0.14, 0.11."]}, "run_times": {"relaxation_and_ground_state": ["The learned potential PET-OMat, first guess at the structure, which DFT may not use (20 atoms): 12 s on 4 vCPUs (Intel Xeon).", "r²SCAN+U single point, 6 runs (20 atoms): from 7 s (32 k-points, light settings) to 21 s (45 k-points, spin-polarised) on 4 vCPUs (Intel Xeon), summing to 73 s.", "r²SCAN+U single point, 11 runs (spin-polarised): from 7 s (40 atoms, 16 k-points, light settings) to 35 s (40 atoms, 80 k-points) on 16 vCPUs, summing to 2.5 min.", "r²SCAN+U relaxation (20 atoms, 45 k-points, spin-polarised, 6 steps): 12 s on 16 vCPUs (Intel Xeon).", "r²SCAN+U single point with band energies, 2 runs (40 atoms, 80 k-points, spin-polarised): 27 s (bands at 5 k-points) and 73 s (bands at 66 k-points) on 16 vCPUs (Intel Xeon).", "Together these used 76 vCPU-minutes."]}}